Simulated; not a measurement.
{"formula": "Hf2AlSi2", "space_group": "Immm", "property": "relaxed structure and formation energy", "method": {"name": "r²SCAN", "program": "dft", "known_error": "On alloys and other crystals with few anions or none in our tests, it missed measured formation enthalpies by 0.05 eV per atom and volumes by 1.5% on average. Its competing phases and elements may have used any of our builds. Put on one zero, their energies agreed within 0.13 meV per atom in nine of ten, but about one magnetic run in fifty ended in another state."}, "notes": ["A learned potential took the relaxation's first steps, and DFT finished it. No distortion of lower symmetry was looked for, except any that an order of spins or orbitals brings, so the crystal may be unstable against one.", "The values with spin–orbit coupling rest on a further run, with no atom moved. All the others leave it out.", "The hull is built from a list of measured and predicted phases of these elements, in the same method. Most of those were relaxed by a learned potential and then loosely by DFT, which in a few left the potential's cell as it was.", "In our tests the cohesive energies of 22 transition metals missed by 0.4 eV per atom on average, and a compound carries its elements' errors in proportion.", "The states at the Fermi level are averaged over about 0.1 eV.", "The formation energy is relative to hcp Hf, fcc Al and diamond Si.", "Our list of phases has no other structure of this formula, so none was compared."], "structure": {"cell": {"a": 3.844, "b": 5.566, "c": 7.751}, "sites": [["Hf", "4i", 0, 0, 0.2915], ["Al", "2b", 0, 0.5, 0.5], ["Si", "4g", 0, 0.2867, 0]], "relaxed_in": "r²SCAN", "before_relaxation": {"source": "a calculated one from the Alexandria database", "space_group": "Immm", "cell": {"a": 3.847, "b": 5.615, "c": 7.791}, "sites": [["Hf", "4i", 0, 0, 0.2895], ["Al", "2b", 0, 0.5, 0.5], ["Si", "4g", 0, 0.2878, 0]]}}, "values": {"formation_energy_eV_per_atom": -0.674, "energy_above_hull_meV_per_atom": 15, "cohesive_energy_eV_per_atom": 5.8, "band_gap_eV": 0.0, "states_at_fermi_level_per_eV_per_atom": 0.39, "unenhanced_sommerfeld_coefficient_mJ_per_K2_per_mol_of_atoms": 0.92, "density_g_per_cm3": 8.81, "volume_Å3_per_atom": 16.59, "magnetic_order": "none", "formation_energy_with_spin_orbit_eV_per_atom": -0.674, "band_gap_with_spin_orbit_eV": 0.0, "states_at_fermi_level_with_spin_orbit_per_eV_per_atom": 0.38, "dimensions_of_bonding": 3, "is_polar": false, "nearest_neighbours_Å": {"Si–Si": 2.37, "Al–Si": 2.5, "Hf–Si": 2.77}, "neighbours": {"Hf": "6 Si (2 at 2.77 and 4 at 2.78 Å), 4 Al (2 at 2.97 and 2 at 3.22 Å) and 5 Hf (1 at 3.23 and 4 at 3.44 Å)", "Al": "4 Si at 2.50 Å and 8 Hf (4 at 2.97 and 4 at 3.22 Å)", "Si": "1 Si at 2.37 Å, 2 Al at 2.50 Å and 6 Hf (2 at 2.77 and 4 at 2.78 Å)"}, "shortest_distances_of_other_pairs_Å": {"Al–Al": 3.84}, "lowest_mixture_of_other_formulas": [{"formula": "HfSi", "space_group": "Pnma", "share_of_atoms": 0.667, "formation_energy_eV_per_atom": -0.857, "structure_is_from": "the Materials Project"}, {"formula": "HfAl3", "space_group": "I4/mmm", "share_of_atoms": 0.267, "formation_energy_eV_per_atom": -0.439, "structure_is_from": "the Materials Project"}, {"formula": "Si", "share_of_atoms": 0.067}], "energy_above_that_mixture_meV_per_atom": 15}, "notes_on_the_results": {"notes": ["The relaxed crystal is itself among the listed phases, one from Alexandria.", "No lower state came from starting with parallel spins."]}, "run_times": {"relaxation_and_ground_state": ["The learned potential PET-MAD, first guess at the structure, which DFT may not use (5 atoms): 16 s on 4 vCPUs (AMD EPYC).", "r²SCAN single point, 5 runs (5 atoms): from 7 s (128 k-points, spin-polarised) to 12 s (1,215 k-points) on 4 vCPUs (AMD EPYC), summing to 46 s.", "r²SCAN relaxation (5 atoms, 576 k-points, 7 steps): 16 s on 4 vCPUs (AMD EPYC).", "r²SCAN single point with band energies (5 atoms, 576 k-points, bands at 356 k-points): 10 s on 4 vCPUs (AMD EPYC).", "r²SCAN single point with density of states (5 atoms, 288 k-points, 2,304-point k-mesh for the density of states): 12 s on 4 vCPUs (AMD EPYC).", "r²SCAN+SOC single point with density of states (5 atoms, 288 k-points, 2,304-point k-mesh for the density of states): 18 s on 16 vCPUs (AMD EPYC).", "Together these used 11 vCPU-minutes."]}}